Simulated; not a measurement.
{"formula": "CdVSbO6", "space_group": "P-31c", "property": "band gap", "method": {"name": "HSE06, without phonons or spin–orbit coupling, but for the values that name the coupling", "program": "dft", "known_error": "In our tests on 25 oxides of early transition metals to which it gave 2 to 4 eV, HSE06 missed the measured gap, mostly an edge of absorption, by 0.4 eV on average, and was usually too wide."}, "notes": ["The change that spin–orbit coupling makes to the gap is from HSE06 made self-consistent with it."], "values": {"band_gap_eV": 2.92, "gap_type": "indirect", "valence_top_at": "M", "conduction_bottom_at": "Γ", "least_direct_gap_eV": 3.12, "least_direct_gap_at": "M", "band_gap_with_spin_orbit_eV": 2.92, "least_direct_gap_with_spin_orbit_eV": 3.11}, "structure": {"cell": {"a": 5.119, "c": 9.573}, "sites": [["Cd", "2b", 0, 0, 0], ["V", "2c", "1/3", "2/3", 0.25], ["Sb", "2d", "2/3", "1/3", 0.25], ["O", "12i", 0.0145, 0.379, 0.14]], "relaxed_in": "r²SCAN", "starting_structure": "a calculated one from the Alexandria database"}, "ground_state": {"method": "r²SCAN", "program": "dft", "energy_above_hull_meV_per_atom": 87, "band_gap_eV": 1.85, "band_gap_with_spin_orbit_eV": 1.85, "magnetic_order": "none"}, "run_times": {"this_property": ["HSE06 single point with band energies (18 atoms, 48 k-points, bands at 4 k-points): 43 s on 16 vCPUs (Intel Xeon).", "HSE06 single point (18 atoms, 32 k-points): 16 s on 16 vCPUs (Intel Xeon).", "HSE06+SOC single point (18 atoms, 32 k-points): 2.1 min on 16 vCPUs (Intel Xeon).", "Together these used 50 vCPU-minutes."]}}